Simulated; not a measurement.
{"formula": "Cu7Zn4Ga", "space_group": "P-1", "property": "orbital make-up of the electronic states", "method": {"name": "r²SCAN, with Löwdin's projections of the states", "program": "our DFT code", "known_error": "In our tests on 61 crystals, our DFT code and VASP agreed within 0.05 eV on a centre and 1 point on a share nine times in ten, but another choice of orbitals often changes a share by 10 to 60% of itself, and typically moves a centre by 0.1 eV, or by 0.3 for an early metal's d and 0.7 for a metal's p."}, "notes": ["Our DFT code projects the states on free atoms' orbitals, made orthogonal by Löwdin's method, and our own script averages over energy, so counts and shares are approximate.", "A shell's centre is the mean energy of the middle 80% of its filled states, over all its element's atoms, and its marks are the means around their 10% and 90% points. Its count includes its share of the bonds, so a formally empty shell has one too.", "In our tests against measurement (in arXiv:1505.05245 and arXiv:2007.11150), r²SCAN put the d states of Zn and Cd 1.6 to 3.2 eV too high.", "Energies are from the Fermi level, and states are counted down to −12 eV, or −17 for Zn 3d, Ga 4s and Ga 4p. A shell may have gaps between its marks, so its centre is a mean and needn't be a level. Weight in a distant band can pull a mark far out, and the centre too.", "Densities of states are of both spins, and are converged to about 5%, except beside narrow peaks and in dips. Those at the Fermi level are averaged over about 0.1 eV, so beside a steep edge they take in its tail."], "caution": "Some of these results are doubtful; see the notes after them.", "values": {"filled_shells": {"Cu 3d": {"electrons_per_atom": 9.8, "centre_eV": -3.35, "lower_mark_eV": -4.6, "upper_mark_eV": -2.3}, "Zn 3d": {"electrons_per_atom": 10.0, "centre_eV": -7.83, "lower_mark_eV": -8.3, "upper_mark_eV": -7.2}, "Ga 4s": {"electrons_per_atom": 1.4, "centre_eV": -7.21, "lower_mark_eV": -10.1, "upper_mark_eV": -1.4}, "Ga 4p": {"electrons_per_atom": 3.1, "centre_eV": -4.11, "lower_mark_eV": -7.8, "upper_mark_eV": -0.7}}, "states_at_the_fermi_level_per_eV_per_atom": 0.26, "mean_states_per_eV_per_atom_in_ranges_from_the_fermi_level": {"−1.5 to 0 eV": 0.31, "−0.3 to 0 eV": 0.27, "0 to 0.3 eV": 0.27, "0 to 1.5 eV": 0.22}, "shares_at_the_fermi_level_percent": {"Cu 3d": 18, "Ga 4p": 12, "Ga 4s": 2, "Zn 3d": 1, "the rest": 66}, "states_at_the_fermi_level_per_eV_per_atom_of_its_element": {"Cu 3d": 0.082, "Zn 3d": 0.009, "Ga 4s": 0.078, "Ga 4p": 0.39}}, "structure": {"cell": {"a": 4.525, "b": 5.154, "c": 6.526, "alpha": 91.04, "beta": 102.89, "gamma": 90.05}, "sites": [["Cu", "1a", 0, 0, 0], ["Cu", "2i", 0.2153, 0.5005, 0.6651], ["Cu", "2i", 0.2779, 0.7535, 0.3303], ["Cu", "2i", 0.5006, 0.7484, 0.0007], ["Zn", "2i", 0.2222, 1.0027, 0.674], ["Zn", "2i", 0.2912, 0.2562, 0.3382], ["Ga", "1c", 0, 0.5, 0]], "relaxed_in": "r²SCAN", "starting_structure": "a calculated one from the Alexandria database"}, "ground_state": {"method": "r²SCAN", "program": "our DFT code", "energy_above_hull_meV_per_atom": 18, "magnetic_order": "none"}, "notes_on_the_results": {"notes": ["Within 1.5 eV of the Fermi level the density of states, per eV and atom and averaged over about 0.1 eV, is highest (0.38) at the lower end of that range. Within 1.5 eV of the Fermi level it is lowest (0.19) at +1.15 eV.", "The rest of the states lies in shells that aren't named, such as most elements' outer s, or in no orbital, as between the atoms. At the Fermi level it is so large that the named shells are a poor description. Most metals' empty p shells aren't projected on, so their neighbours' counts and shares take in part of that weight."]}, "run_times": {"this_property": ["Our DFT code, r²SCAN single point with density of states (12 atoms, 336 k-points, 2,145-point k-mesh for the density of states): 95 s on 16 vCPUs (AMD EPYC)."]}}